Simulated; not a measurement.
{"formula": "NaSbBr2F4", "space_group": "P4_2/m", "property": "Bader charges", "method": {"name": "r²SCAN, with Bader's analysis of the density", "program": "our DFT code", "known_error": "In our tests on over 100 crystals, our DFT code's and VASP's mean charges of an element differed by 0.01 e in the median, and by about 0.3 e at most, in perchlorates, where our DFT code's match a calculation with all the electrons."}, "notes": ["A Bader charge is not an oxidation state: in a salt it's usually smaller, and in an alloy it also counts how the atoms share the space.", "Our own script averages the atoms' charges, and gives any maximum of the density on a bond between two like atoms of a non-metal or metalloid to those atoms.", "The values leave out spin–orbit coupling.", "The remaining notes are on the crystal's structure and ground state.", "The gap of a halide in r²SCAN is typically 25 to 35% too narrow, by our tests."], "values": {"mean_charges_e": {"Na": 0.92, "Sb": 2.9, "Br": -0.43, "F": -0.74}, "mean_basin_volumes_Å3": {"Na": 9.4, "Sb": 10.2, "Br": 38.0, "F": 17.3}}, "structure": {"cell": {"a": 5.967, "c": 9.699}, "sites": [["Na", "2e", 0, 0, 0.25], ["Sb", "2c", 0, 0.5, 0], ["Br", "4j", 0.3205, 0.2349, 0], ["F", "8k", 0.1368, 0.6833, 0.1408]], "relaxed_in": "r²SCAN", "starting_structure": "a calculated one, made by putting other elements into a structure from the Materials Project or the Crystallography Open Database and relaxing it with the learned potential PET-OMat"}, "ground_state": {"method": "r²SCAN", "program": "our DFT code", "energy_above_hull_meV_per_atom": 25, "magnetic_order": "none"}, "notes_on_the_results": {"notes": ["The basins leave out 5% of the cell, where the density is under 0.001 electrons per bohr³."]}, "run_times": {"this_property": ["Our DFT code, r²SCAN single point with Bader charges (16 atoms, 128 k-points): 25 s on 4 vCPUs (AMD EPYC)."]}}